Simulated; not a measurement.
{"formula": "PaPuSe4", "space_group": "P4/mmm", "property": "magnetic ground state among collinear orders", "method": {"name": "r²SCAN+rVV10", "program": "dft", "known_error": "On compounds of Ce, Yb and the actinides in our tests, it told rightly whether a magnet has a net moment or is an antiferromagnet in 29 of 41, and gave moments to 30 of 43 that have no magnetic order."}, "notes": ["The moments are spins alone, and a site's is that within a sphere whose radius is about 0.4 of its atom's shortest bond.", "The values with spin–orbit coupling rest on a further run, with no atom moved and the spins started along c. All the others leave it out. A small change in an actinide's spin doesn't show that the coupling matters little.", "The polarisation is averaged over about 0.1 eV.", "One compound that might be among its lowest competing phases, PaPu₂Se₅ (structure by analogy, space group Pnma, with 32 atoms in its primitive cell), went uncalculated, so the energy above the hull may be too low.", "Few compounds of Pa have been made, so a missing competing phase is likelier than usual.", "A partly filled 5f shell has several states in r²SCAN, and a calculation can end in one that is up to 0.1 eV per atom above the lowest, with another gap and another ranking of the magnetic orders.", "The moments on plutonium are the spins alone, without the orbital moment, which opposes the spin and is usually as large or larger. The real moments on plutonium, and their order, may be quite different, or they may vanish. With five 5f electrons plutonium's real moment is about 1 μB at most, and with six it is zero, so a larger spin here doesn't mean a larger real moment.", "r²SCAN+rVV10 can give a metal moments that are too large, or that the real one lacks, and can choose the wrong order."], "caution": "Some of these results are doubtful; see the notes after them.", "values": {"magnetic_order": "ferromagnetic", "kind_of_order_is_decided_in_this_method": true, "net_moment_μB_per_formula_unit": 5.0, "magnetisation_T": 0.37, "site_moments_μB": {"Pa": 0.15, "Pu": 4.81, "Se": -0.06}, "spin_polarisation_at_fermi_level_percent": 100, "whole_band_gap_of_the_insulating_spin_eV": 0.8, "with_spin_orbit": {"sizes_of_spin_moments_μB": {"Pa": 0.15, "Pu": 4.59}, "net_spin_moment_μB_per_formula_unit": 4.8}, "without_it_on_the_same_k_points": {"sizes_of_spin_moments_μB": {"Pa": 0.16, "Pu": 4.81}, "net_spin_moment_μB_per_formula_unit": 5.0}, "list_of_orders_from_another_structure_or_filling": [{"order": "parallel spins", "energy_meV_per_magnetic_atom": 0}, {"order": "spins opposed in none of the Pu–Pu pairs at 4.78 Å, all at 4.82 Å and all at 6.84 Å", "energy_meV_per_magnetic_atom": 4.1}, {"order": "spins opposed in none of the Pu–Pu pairs at 4.78 Å, none at 4.82 Å and all at 6.84 Å", "energy_meV_per_magnetic_atom": 4.4}, {"order": "spins opposed in none of the Pu–Pu pairs at 4.78 Å, all at 4.82 Å and none at 6.84 Å", "energy_meV_per_magnetic_atom": 4.7}, {"order": "spins opposed in all of the Pu–Pu pairs at 4.78 Å, all at 4.82 Å and none at 6.84 Å", "energy_meV_per_magnetic_atom": 7.3}]}, "structure": {"cell": {"a": 4.803, "c": 6.836}, "sites": [["Pa", "1a", 0, 0, 0], ["Pu", "1d", 0.5, 0.5, 0.5], ["Se", "4i", 0, 0.5, 0.2418]], "relaxed_in": "r²SCAN+rVV10", "starting_structure": "a calculated one from the Alexandria database"}, "ground_state": {"method": "r²SCAN+rVV10", "program": "dft", "energy_above_hull_meV_per_atom": 11}, "notes_on_the_results": {"notes": ["By their coarse meshes of k-points, the list's energies can be several meV off.", "The runs in the list of orders had another structure, spin state or filling of the orbitals than the ground state, so their energies don't measure the coupling of its spins.", "This is the lowest state found from 14 collinear starts. The list's distances and energies, per Pu, are from rougher runs with fewer k-points, on one structure close to the final one. With the two compared states relaxed and with the full k-points, the best other state lies 4.1 meV per Pu higher. The list leaves out further states, from +7.8 up.", "Parallel spins gain 94 meV per Pu on leaving the crystal's symmetry, under which the electrons share a degenerate level's orbitals equally. That comes from filling some of those orbitals rather than others, together with the distortion, and mostly from the filling if the atoms hardly move.", "Spin–orbit coupling, which the search of orders leaves out, splits an f shell's levels by itself, so the real crystal may gain nothing by distorting.", "A distortion to a lower symmetry strains the crystal by up to 0.4%, which is averaged out in the structure that is given.", "It is a half-metal, with its gap in the minority spin. r²SCAN puts the filled 5f levels of protactinium and plutonium too high and the empty ones too low, which can close a gap, and then makes its magnetic order and spin polarisation unreliable.", "Spin–orbit coupling takes the ground state's density of states at the Fermi level from 0.11 to 0.36 per eV per atom."]}}